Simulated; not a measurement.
{"formula": "RbCeZnTe3", "space_group": "Cmcm", "property": "relaxed structure and formation energy", "method": {"name": "r²SCAN+rVV10", "program": "dft", "known_error": "On compounds with a large volume per atom in our tests, it missed measured formation enthalpies by 0.06 eV per atom and volumes by 1.7% on average. Its competing phases and elements may have used any of our builds. Put on one zero, their energies agreed within 0.13 meV per atom in nine of ten, but about one magnetic run in fifty ended in another state."}, "notes": ["A learned potential took the relaxation's first steps, and DFT finished it. No distortion of lower symmetry was looked for, except any that an order of spins or orbitals brings, so the crystal may be unstable against one.", "The values with spin–orbit coupling rest on a further run, with no atom moved and the spins started along c. All the others leave it out.", "The hull is built from a list of measured and predicted phases of these elements, in the same method. Most of those were relaxed by a learned potential and then loosely by DFT, which in a few left the potential's cell as it was.", "A label such as Te1 counts that element's sites, in the structure's order.", "The formation energy is relative to bcc Rb, fcc Ce, hcp Zn and trigonal Te.", "Our list of phases has no other structure of this formula, so none was compared.", "r²SCAN leaves the 4f electron of trivalent Ce at the Fermi level, which can make an insulator a metal. A partly filled 4f shell has several states in r²SCAN, and a calculation can end in one that is up to 0.1 eV per atom above the lowest.", "Its gap is called direct or indirect in the zone of the magnetic cell, which is twice as large as the crystal's primitive cell and folds its bands.", "r²SCAN+rVV10 can choose the wrong magnetic order, or give one to a crystal that really has none.", "The moment on Ce is the spin alone, without the orbital moment, which opposes the spin and is usually larger."], "caution": "Some of these results are doubtful; see the notes after them.", "values": {"formation_energy_eV_per_atom": -1.282, "energy_above_hull_meV_per_atom": 6, "cohesive_energy_eV_per_atom": 3.68, "band_gap_eV": 1.05, "gap_is_direct": true, "least_direct_gap_eV": 1.05, "density_g_per_cm3": 5.23, "volume_Å3_per_atom": 35.68, "magnetic_order": "antiferromagnetic", "kind_of_order_is_decided_in_this_method": false, "net_moment_μB_per_formula_unit": 0.0, "formation_energy_with_spin_orbit_eV_per_atom": -1.274, "band_gap_with_spin_orbit_eV": 1.0, "dimensions_of_bonding": 3, "is_polar": false, "nearest_neighbours_Å": {"Zn–Te": 2.64, "Ce–Te": 3.17, "Rb–Te": 3.65}, "neighbours": {"Rb": "8 Te (2 at 3.65, 4 at 3.69 and 2 at 4.21 Å) and 2 Zn at 4.08 Å [1 more Te at 5.04 Å]", "Ce": "6 Te (2 at 3.17 and 4 at 3.18 Å) [CeTe₆ octahedron]", "Zn": "4 Te (2 at 2.64 and 2 at 2.78 Å) [ZnTe₄ tetrahedron]", "Te1": "2 Zn at 2.78 Å (108° apart), 2 Ce at 3.17 Å and 2 Rb at 3.65 Å", "Te2": "1 Zn at 2.64 Å, 2 Ce at 3.18 Å and 3 Rb (2 at 3.69 and 1 at 4.21 Å)"}, "shortest_distances_of_other_pairs_Å": {"Ce–Zn": 3.8}, "lowest_mixture_of_other_formulas": [{"formula": "RbCeTe2", "space_group": "R-3m", "share_of_atoms": 0.667, "formation_energy_eV_per_atom": -1.664, "structure_is_from": "the Materials Project"}, {"formula": "ZnTe", "space_group": "F-43m", "share_of_atoms": 0.333, "formation_energy_eV_per_atom": -0.534, "structure_is_from": "the Materials Project"}], "energy_above_that_mixture_meV_per_atom": 6}, "structure": {"cell": {"a": 4.5, "b": 15.842, "c": 12.011}, "sites": [["Rb", "4c", 0, 0.2546, 0.25], ["Ce", "4a", 0, 0, 0], ["Zn", "4c", 0, 0.5396, 0.25], ["Te", "4c", 0, 0.9363, 0.25], ["Te", "8f", 0, 0.3675, 0.5675]], "relaxed_in": "r²SCAN+rVV10", "before_relaxation": {"source": "a calculated one from the Open Quantum Materials Database", "space_group": "Cmcm", "cell": {"a": 4.528, "b": 16.452, "c": 12.154}, "sites": [["Rb", "4c", 0, 0.2522, 0.25], ["Ce", "4a", 0, 0, 0], ["Zn", "4c", 0, 0.5363, 0.25], ["Te", "4c", 0, 0.9348, 0.25], ["Te", "8f", 0, 0.3708, 0.5695]]}}, "notes_on_the_results": {"notes": ["Through its 6 Te, Ce shares edges with 2 Ce and 4 Zn, and corners with 2 Ce (Ce–Te–Ce 143°). Through its 4 Te, Zn shares edges with 4 Ce, and corners with 2 Zn (Zn–Te–Zn 108°). That count leaves out Rb.", "The magnetic order is undecided, since the states that were compared may fill their orbitals differently.", "Beside the open 4f shell of trivalent Ce, the gap in r²SCAN+rVV10 usually opens at the 4f levels, and one of this size was typically a third of HSE06's in our tests."]}, "run_times": {"relaxation_and_ground_state": ["The learned potential PET-MAD, first guess at the structure, which DFT may not use (12 atoms): 11 s on 4 vCPUs (AMD EPYC).", "r²SCAN+rVV10 single point (12 atoms, 24 k-points, spin-polarised): 6.3 min on 4 vCPUs (AMD EPYC).", "r²SCAN+rVV10 single point, 12 runs (spin-polarised): from 39 s to 6.5 min (both of those: 24 atoms, 40 k-points, light settings) on 16 vCPUs, summing to 31 min.", "r²SCAN+rVV10 relaxation, 2 runs (12 atoms, spin-polarised): 4.9 min (81 k-points, 8 steps) and 6.4 min (96 k-points, 4 steps) on 16 vCPUs (Intel Xeon).", "r²SCAN+rVV10 single point (12 atoms, 81 k-points, light settings): 14 s on 4 vCPUs (Intel Xeon).", "r²SCAN+rVV10 relaxation (24 atoms, 48 k-points, spin-polarised, 2 steps): 1.8 min on 16 vCPUs (Intel Xeon).", "r²SCAN+rVV10 single point with band energies, 3 runs (24 atoms, spin-polarised): from 44 s (8 k-points, bands at 14 k-points) to 3.7 min (48 k-points, bands at 62 k-points) on 16 vCPUs (Intel Xeon), summing to 6.0 min.", "r²SCAN+rVV10+SOC single point with band energies (24 atoms, 8 k-points, bands at 14 k-points): 2.1 min on 16 vCPUs (Intel Xeon).", "Together these used 14 vCPU-hours."]}}